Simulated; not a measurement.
{"formula": "Cu3CdCl8", "space_group": "C2/m", "property": "orbital make-up of the electronic states", "method": {"name": "r²SCAN+U+rVV10 (U = 3 eV on Cu), with Löwdin's projections of the states", "program": "our DFT code", "known_error": "In our tests on eleven compounds of Cr to Ni, VASP's U, which acts on other orbitals than our DFT code's, gave the d states 1 to 9 points more of the valence edge, in one made the lowest empty state another band's, and moved the d states' centre up by up to 0.4 eV and the anion's p down by up to 0.6 in the five where those were compared, while another choice of orbitals often changes a share by 10 to 60% of itself."}, "notes": ["Our DFT code projects the states on free atoms' orbitals, made orthogonal by Löwdin's method, and our own script averages over energy, so counts and shares are approximate.", "A shell's centre is the mean energy of the middle 80% of its filled states, over all its element's atoms, and its marks are the means around their 10% and 90% points. Its count includes its share of the bonds, so a formally empty shell has one too.", "In our tests against measurement (in arXiv:1505.05245 and arXiv:2007.11150), r²SCAN put the d states of Zn and Cd 1.6 to 3.2 eV too high.", "Energies are from the valence-band top, and states are counted down to −12 eV, or −17 for Cd 4d and Cl 3p. A shell may have gaps between its marks, so its centre is a mean and needn't be a level. Weight in a distant band can pull a mark far out, and the centre too.", "The U lowers the filled states of the shell that it acts on and raises the empty ones, so these figures depend on its size.", "The shares of the highest filled and the lowest empty state are means over any states that are degenerate with them. Those within 0.3 eV can differ, since a flatter band nearby can outweigh that state.", "The rest of the states lies in shells that aren't named, such as most elements' outer s, or in no orbital, as between the atoms. Most metals' empty p shells aren't projected on, so their neighbours' counts and shares take in part of that weight.", "The remaining notes are on the crystal's structure and ground state.", "In our tests on five chlorides and bromides, the gap in r²SCAN with a U was up to 1.5 eV too narrow.", "r²SCAN+U+rVV10 can choose the wrong magnetic order, or give one to a crystal that really has none."], "caution": "The crystal's structure or ground state is in some doubt; see the notes after the results.", "structure": {"cell": {"a": 12.812, "b": 6.883, "c": 6.894, "beta": 120.1}, "sites": [["Cu", "2a", 0, 0, 0], ["Cu", "4f", 0.25, 0.25, 0.5], ["Cd", "2b", 0, 0.5, 0], ["Cl", "4i", 0.2612, 0, 0.2874], ["Cl", "4i", 0.2509, 0, 0.7311], ["Cl", "8j", -0.0013, 0.2265, 0.2429]], "relaxed_in": "r²SCAN+U+rVV10 (U = 3 eV on Cu)", "starting_structure": "a calculated one from the Alexandria database"}, "values": {"filled_shells": {"Cu 3d": {"electrons_per_atom": 9.3, "centre_eV": -3.59, "lower_mark_eV": -5.2, "upper_mark_eV": -1.9}, "Cd 4d": {"electrons_per_atom": 10.0, "centre_eV": -6.98, "lower_mark_eV": -7.1, "upper_mark_eV": -6.1}, "Cl 3p": {"electrons_per_atom": 5.5, "centre_eV": -2.28, "lower_mark_eV": -4.5, "upper_mark_eV": -0.7}}, "shares_within_0.3_eV_of_the_valence_band_top_percent": {"Cl 3p": 87, "Cu 3d": 8, "Cd 4d": 4, "the rest": 1}, "shares_within_0.3_eV_of_the_conduction_band_bottom_percent": {"Cu 3d": 55, "Cl 3p": 43, "the rest": 2}, "shares_of_the_highest_filled_state_percent": {"Cl 3p": 92, "Cd 4d": 7, "Cu 3d": 1}, "shares_of_the_lowest_empty_state_percent": {"Cu 3d": 57, "Cl 3p": 40, "the rest": 3}}, "ground_state": {"method": "r²SCAN+U+rVV10", "program": "our DFT code", "energy_above_hull_meV_per_atom": 31, "magnetic_order": "antiferromagnetic"}, "notes_on_the_results": {"notes": ["The remaining notes are on the crystal's structure and ground state.", "In its magnetic order, a distortion shifts atoms by up to 0.01 Å, which is averaged out in the structure that is given.", "The electrons with a U may settle in several states, and this is the lowest that a search found in this cell."]}, "run_times": {"this_property": ["Our DFT code, r²SCAN+U+rVV10 single point with density of states (24 atoms, 48 k-points, 384-point k-mesh for the density of states, spin-polarised): 5.8 min on 16 vCPUs (Intel Xeon)."]}}